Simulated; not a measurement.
{"formula": "In2CrCl4", "space_group": "I4/mmm", "property": "electric field gradients and quadrupole couplings", "method": {"name": "r²SCAN+U+rVV10 (U = 1 eV on Cr)", "program": "dft", "known_error": "In our tests on 74 crystals, none a known magnet or with a U, 83 quadrupole couplings lay typically 10% from the measured ones, but small ones can be far off, and in four salts with nearly degenerate d orbitals Fe's Mössbauer splittings were mostly 1.6 to 3 times too large."}, "notes": ["The gradients are for atoms at rest. Vzz is the tensor's principal value of largest size. A coupling is the size of eQVzz/h, for the isotope's tabulated quadrupole moment Q (Stone, IAEA, INDC(NDS)-0833, 2021). A site's number counts its element's sites in the structure's order.", "Spin–orbit coupling is left out, which can move the gradients at and beside In. In our tests it moved some heavy elements' by next to nothing, and Bi's in Bi₂Se₃ by over half.", "The gradients are those of the magnetic state, whose order, uneven filling of the orbitals or slight distortion can give a site a gradient or an asymmetry that the structure's symmetry forbids. Where it makes a site's atoms differ, the largest is given. An NQR line leaves out the hyperfine field of that order, which would split it.", "The remaining notes are on the crystal's structure and ground state.", "r²SCAN+U+rVV10 can choose the wrong magnetic order, or give one to a crystal that really has none."], "caution": "Some of these results are doubtful; see the notes after them.", "structure": {"cell": {"a": 4.963, "c": 15.374}, "sites": [["In", "4e", 0, 0, 0.3599], ["Cr", "2a", 0, 0, 0], ["Cl", "4c", 0, 0.5, 0], ["Cl", "4e", 0, 0, 0.1574]], "relaxed_in": "r²SCAN+U+rVV10 (U = 1 eV on Cr)", "starting_structure": "a calculated one from the Alexandria database"}, "values": {"sites": {"In": {"Vzz_1e21_V_per_m2": -1.76, "asymmetry": 0.0, "isotope": "115In", "quadrupole_coupling_size_MHz": 32.8, "highest_NQR_line_MHz": 5.47}, "Cr": {"Vzz_1e21_V_per_m2": 3.78, "asymmetry": 0.0, "isotope": "53Cr", "quadrupole_coupling_size_MHz": 13.7, "highest_NQR_line_MHz": 6.85}, "Cl1": {"Vzz_1e21_V_per_m2": 8.26, "asymmetry": 0.34, "Vzz_axis": "at right angles to c (towards a neighbouring Cr)", "isotope": "35Cl", "quadrupole_coupling_size_MHz": 16.3, "highest_NQR_line_MHz": 8.32}, "Cl2": {"Vzz_1e21_V_per_m2": 7.3, "asymmetry": 0.0, "Vzz_axis": "along c (towards a neighbouring Cr)", "isotope": "35Cl", "quadrupole_coupling_size_MHz": 14.4, "highest_NQR_line_MHz": 7.21}}}, "ground_state": {"method": "r²SCAN+U+rVV10", "program": "dft", "energy_above_hull_meV_per_atom": 42, "magnetic_order": "ferromagnetic", "kind_of_order_is_decided_in_this_method": false}, "notes_on_the_results": {"notes": ["By Löwdin's projections, Cl1's p orbital along the axis of Vzz holds 1.77 electrons, and the two across it 1.85 each on average; Cl2's p orbital along the axis of Vzz holds 1.75 electrons, and the two across it 1.87 each on average. These counts move charge from anions to cations, so they compare only between sites with like neighbours, and to about 0.03 electron. In our tests an imbalance of under 0.2 electron followed the gradient poorly.", "At In and Cr, a coarser mesh of k-points may change the gradient by up to a quarter, or by 0.04 × 10²¹ V/m² where it is small.", "The remaining notes are on the crystal's structure and ground state.", "The magnetic order is undecided, since the lowest states are too close to rank with confidence.", "The Cr ions lie on a symmetry axis and, by a rough count from the net moment, may have their d level partly filled, and no run started from a Jahn–Teller distortion that alternates from ion to ion. So r²SCAN+U+rVV10 could have missed a gap that needs such a distortion, or an order of the orbitals or charges.", "The electrons with a U may settle in several states, and this is the lowest that a search found in this cell.", "The crystal comes out as a metal with its U, which suits insulators: a U favours moments, and an order of charges or orbitals that would open a gap can be missed."]}, "run_times": {"this_property": ["r²SCAN+U+rVV10 single point with electric field gradients, 2 runs (7 atoms, spin-polarised): 22 s (972 k-points) and 50 s (2,304 k-points) on 16 vCPUs (Intel Xeon).", "r²SCAN+U+rVV10 single point (7 atoms, 512 k-points, spin-polarised): 21 s on 16 vCPUs (Intel Xeon).", "Together these used 25 vCPU-minutes."]}}